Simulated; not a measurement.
{"formula": "Rb2S5", "space_group": "P2_12_12_1", "property": "Raman spectrum", "method": {"name": "harmonic modes at Γ, from force constants by displacements in r²SCAN+rVV10, and Born charges and Raman tensors by perturbation theory in r²SCAN, with Placzek's formula for a powder's areas at 532 nm and 300 K, off resonance", "program": "The DFT code, with our own scripts for the modes, their symmetries and their areas", "known_error": "In our tests on 40 insulators, half of 110 measured Raman lines were met within 1.4%, and nine in ten within 7%; the line of largest area was the one that is measured strongest in 8 of 10 crystals (whose spectra we took from memory), and no efficiency was set against a measured one."}, "notes": ["Strongest means of largest area. Widths aren't calculated, and a narrow line may stand taller.", "Only a few kinds of bond are examined in naming a mode's motion, so it may also stretch others.", "Polar modes are given at their transverse frequencies, with only the Raman area that is scattered within about 15 cm⁻¹ of those. Their longitudinal and oblique waves scatter at other frequencies, and are left out of the lines, the total and the shares.", "Stability away from Γ wasn't calculated.", "The remaining notes are on the crystal's structure and ground state.", "The gap in r²SCAN+rVV10 is typically 20 to 30% too narrow, by our tests."], "caution": "Some of these results are doubtful; see the notes after them.", "values": {"lines_allowed_by_symmetry": 81, "strongest_line_cm-1": 414, "strongest_line_percent_of_area": 31, "strongest_line_efficiency_1e-9_per_cm_per_sr": 1600, "total_efficiency_1e-9_per_cm_per_sr": 5100, "lines": [{"frequency_cm-1": 23, "symmetry": "B1", "area_percent_of_strongest": null, "kinetic_energy_and_motion": "Rb 65%, S 35%"}, {"frequency_cm-1": 24, "symmetry": "A", "area_percent_of_strongest": null, "kinetic_energy_and_motion": "Rb 56%, S 44%"}, {"frequency_cm-1": 34, "symmetry": "A", "area_percent_of_strongest": null, "kinetic_energy_and_motion": "S 60%, Rb 40%"}, {"frequency_cm-1": 41, "symmetry": "B2", "area_percent_of_strongest": null, "kinetic_energy_and_motion": "S 66%, Rb 34%"}, {"frequency_cm-1": 41, "symmetry": "B1", "area_percent_of_strongest": null, "kinetic_energy_and_motion": "Rb 55%, S 45%"}, {"frequency_cm-1": 48, "symmetry": "B2", "area_percent_of_strongest": null, "kinetic_energy_and_motion": "S 51%, Rb 49%"}, {"frequency_cm-1": 48, "symmetry": "B3", "area_percent_of_strongest": null, "kinetic_energy_and_motion": "S 55%, Rb 45%"}, {"frequency_cm-1": 50, "symmetry": "A", "area_percent_of_strongest": null, "kinetic_energy_and_motion": "Rb 71%, S 29%"}, {"frequency_cm-1": 50, "symmetry": "B3", "area_percent_of_strongest": "<1", "kinetic_energy_and_motion": "Rb 76%, S 24%"}, {"frequency_cm-1": 53, "symmetry": "B2", "area_percent_of_strongest": "<1", "kinetic_energy_and_motion": "Rb 71%, S 29%"}, {"frequency_cm-1": 53, "symmetry": "B1", "area_percent_of_strongest": "<1", "kinetic_energy_and_motion": "S 91%"}, {"frequency_cm-1": 55, "symmetry": "B3", "area_percent_of_strongest": "<1", "kinetic_energy_and_motion": "S 58%, Rb 42%"}, {"frequency_cm-1": 56, "symmetry": "B3", "area_percent_of_strongest": 4, "kinetic_energy_and_motion": "S 51%, Rb 49%"}, {"frequency_cm-1": 58, "symmetry": "A", "area_percent_of_strongest": "<1", "kinetic_energy_and_motion": "Rb 64%, S 36%"}, {"frequency_cm-1": 61, "symmetry": "A", "area_percent_of_strongest": 11, "kinetic_energy_and_motion": "Rb 53%, S 47%"}, {"frequency_cm-1": 63, "symmetry": "B1", "area_percent_of_strongest": "<1", "kinetic_energy_and_motion": "Rb 71%, S 29%"}, {"frequency_cm-1": 63, "symmetry": "B2", "area_percent_of_strongest": "<1", "kinetic_energy_and_motion": "Rb 84%, S 16%"}, {"frequency_cm-1": 65, "symmetry": "A", "area_percent_of_strongest": 2, "kinetic_energy_and_motion": "Rb 88%"}, {"frequency_cm-1": 66, "symmetry": "B1", "area_percent_of_strongest": 3, "kinetic_energy_and_motion": "S 73%, Rb 27%"}, {"frequency_cm-1": 69, "symmetry": "B2", "area_percent_of_strongest": 16, "kinetic_energy_and_motion": "S 81%, Rb 19%"}, {"frequency_cm-1": 69, "symmetry": "B3", "area_percent_of_strongest": 7, "kinetic_energy_and_motion": "Rb 73%, S 27%"}, {"frequency_cm-1": 71, "symmetry": "B2", "area_percent_of_strongest": 1, "kinetic_energy_and_motion": "Rb 58%, S 42%"}, {"frequency_cm-1": 73, "symmetry": "A", "area_percent_of_strongest": 7, "kinetic_energy_and_motion": "S 59%, Rb 41%"}, {"frequency_cm-1": 74, "symmetry": "B3", "area_percent_of_strongest": "<1", "kinetic_energy_and_motion": "Rb 77%, S 23%"}, {"frequency_cm-1": 75, "symmetry": "B1", "area_percent_of_strongest": 1, "kinetic_energy_and_motion": "Rb 87%"}, {"frequency_cm-1": 76, "symmetry": "B2", "area_percent_of_strongest": "<1", "kinetic_energy_and_motion": "Rb 85%"}, {"frequency_cm-1": 76, "symmetry": "B3", "area_percent_of_strongest": "<1", "kinetic_energy_and_motion": "Rb 57%, S 43%"}, {"frequency_cm-1": 77, "symmetry": "A", "area_percent_of_strongest": 12, "kinetic_energy_and_motion": "S 64%, Rb 36%"}, {"frequency_cm-1": 82, "symmetry": "B3", "area_percent_of_strongest": 6, "kinetic_energy_and_motion": "S 70%, Rb 30%"}, {"frequency_cm-1": 83, "symmetry": "B1", "area_percent_of_strongest": 2, "kinetic_energy_and_motion": "S 53%, Rb 47%"}, {"frequency_cm-1": 85, "symmetry": "A", "area_percent_of_strongest": 2, "kinetic_energy_and_motion": "Rb 62%, S 38%"}, {"frequency_cm-1": 88, "symmetry": "B1", "area_percent_of_strongest": "<1", "kinetic_energy_and_motion": "Rb 87%"}, {"frequency_cm-1": 93, "symmetry": "B2", "area_percent_of_strongest": 9, "kinetic_energy_and_motion": "S 54%, Rb 46%"}, {"frequency_cm-1": 106, "symmetry": "B3", "area_percent_of_strongest": 4, "kinetic_energy_and_motion": "S 81%, Rb 19%"}, {"frequency_cm-1": 106, "symmetry": "A", "area_percent_of_strongest": 4, "kinetic_energy_and_motion": "S 85%, Rb 15%"}, {"frequency_cm-1": 113, "symmetry": "B1", "area_percent_of_strongest": "<1", "kinetic_energy_and_motion": "S 70%, Rb 30%"}, {"frequency_cm-1": 115, "symmetry": "B2", "area_percent_of_strongest": "<1", "kinetic_energy_and_motion": "S 79%, Rb 21%"}, {"frequency_cm-1": 123, "symmetry": "A", "area_percent_of_strongest": 14, "kinetic_energy_and_motion": "S 78%, Rb 22%"}, {"frequency_cm-1": 123, "symmetry": "B3", "area_percent_of_strongest": 1, "kinetic_energy_and_motion": "S 73%, Rb 27%"}, {"frequency_cm-1": 123, "symmetry": "B1", "area_percent_of_strongest": "<1", "kinetic_energy_and_motion": "S 80%, Rb 20%; turns S₅ groups"}, {"frequency_cm-1": 124, "symmetry": "B2", "area_percent_of_strongest": "<1", "kinetic_energy_and_motion": "S 77%, Rb 23%; turns S₅ groups"}, {"frequency_cm-1": 125, "symmetry": "B3", "area_percent_of_strongest": 2, "kinetic_energy_and_motion": "S 84%, Rb 16%; turns S₅ groups"}, {"frequency_cm-1": 126, "symmetry": "A", "area_percent_of_strongest": 2, "kinetic_energy_and_motion": "S 81%, Rb 19%"}, {"frequency_cm-1": 132, "symmetry": "B1", "area_percent_of_strongest": "<1", "kinetic_energy_and_motion": "S 84%, Rb 16%"}, {"frequency_cm-1": 133, "symmetry": "B2", "area_percent_of_strongest": 2, "kinetic_energy_and_motion": "S 82%, Rb 18%"}, {"frequency_cm-1": 140, "symmetry": "B1", "area_percent_of_strongest": 3, "kinetic_energy_and_motion": "S 82%, Rb 18%"}, {"frequency_cm-1": 142, "symmetry": "B2", "area_percent_of_strongest": 3, "kinetic_energy_and_motion": "S 82%, Rb 18%"}, {"frequency_cm-1": 142, "symmetry": "A", "area_percent_of_strongest": 5, "kinetic_energy_and_motion": "S 85%; bends S₅ groups"}, {"frequency_cm-1": 143, "symmetry": "B3", "area_percent_of_strongest": 6, "kinetic_energy_and_motion": "S 86%; bends S₅ groups"}, {"frequency_cm-1": 147, "symmetry": "A", "area_percent_of_strongest": 5, "kinetic_energy_and_motion": "S 86%"}, {"frequency_cm-1": 149, "symmetry": "B1", "area_percent_of_strongest": 3, "kinetic_energy_and_motion": "S 88%"}, {"frequency_cm-1": 149, "symmetry": "B2", "area_percent_of_strongest": 1, "kinetic_energy_and_motion": "S 84%, Rb 16%"}, {"frequency_cm-1": 154, "symmetry": "B3", "area_percent_of_strongest": 3, "kinetic_energy_and_motion": "S 81%, Rb 19%"}, {"frequency_cm-1": 176, "symmetry": "B3", "area_percent_of_strongest": 2, "kinetic_energy_and_motion": "S 97%; bends S₅ groups"}, {"frequency_cm-1": 177, "symmetry": "B1", "area_percent_of_strongest": 8, "kinetic_energy_and_motion": "S 97%; bends S₅ groups"}, {"frequency_cm-1": 178, "symmetry": "A", "area_percent_of_strongest": 10, "kinetic_energy_and_motion": "S 96%; bends S₅ groups"}, {"frequency_cm-1": 181, "symmetry": "B2", "area_percent_of_strongest": "<1", "kinetic_energy_and_motion": "S 96%; bends S₅ groups"}, {"frequency_cm-1": 251, "symmetry": "A", "area_percent_of_strongest": 13, "kinetic_energy_and_motion": "S 100%; bends S₅ groups"}, {"frequency_cm-1": 253, "symmetry": "B3", "area_percent_of_strongest": 5, "kinetic_energy_and_motion": "S 100%; bends S₅ groups"}, {"frequency_cm-1": 254, "symmetry": "B2", "area_percent_of_strongest": 1, "kinetic_energy_and_motion": "S 99%; bends S₅ groups"}, {"frequency_cm-1": 256, "symmetry": "B1", "area_percent_of_strongest": "<1", "kinetic_energy_and_motion": "S 100%; bends S₅ groups"}, {"frequency_cm-1": 268, "symmetry": "B2", "area_percent_of_strongest": "<1", "kinetic_energy_and_motion": "S 100%; bends S₅ groups"}, {"frequency_cm-1": 268, "symmetry": "A", "area_percent_of_strongest": 7, "kinetic_energy_and_motion": "S 100%; bends S₅ groups"}, {"frequency_cm-1": 272, "symmetry": "B1", "area_percent_of_strongest": "<1", "kinetic_energy_and_motion": "S 100%; bends S₅ groups"}, {"frequency_cm-1": 272, "symmetry": "B3", "area_percent_of_strongest": "<1", "kinetic_energy_and_motion": "S 100%; bends S₅ groups"}, {"frequency_cm-1": 376, "symmetry": "B1", "area_percent_of_strongest": 2, "kinetic_energy_and_motion": "S 100%; stretches S–S antisymmetrically"}, {"frequency_cm-1": 376, "symmetry": "B2", "area_percent_of_strongest": 2, "kinetic_energy_and_motion": "S 100%; stretches S–S antisymmetrically"}, {"frequency_cm-1": 377, "symmetry": "B3", "area_percent_of_strongest": 5, "kinetic_energy_and_motion": "S 100%; stretches S–S antisymmetrically"}, {"frequency_cm-1": 378, "symmetry": "A", "area_percent_of_strongest": "<1", "kinetic_energy_and_motion": "S 100%; stretches S–S antisymmetrically"}, {"frequency_cm-1": 414, "symmetry": "A", "area_percent_of_strongest": 100, "kinetic_energy_and_motion": "S 100%; stretches S–S symmetrically"}, {"frequency_cm-1": 414, "symmetry": "B2", "area_percent_of_strongest": 4, "kinetic_energy_and_motion": "S 100%; stretches S–S symmetrically"}, {"frequency_cm-1": 414, "symmetry": "B3", "area_percent_of_strongest": "<1", "kinetic_energy_and_motion": "S 100%; stretches S–S symmetrically"}, {"frequency_cm-1": 415, "symmetry": "B1", "area_percent_of_strongest": 1, "kinetic_energy_and_motion": "S 100%; stretches S–S symmetrically"}, {"frequency_cm-1": 488, "symmetry": "B3", "area_percent_of_strongest": "<1", "kinetic_energy_and_motion": "S 100%; stretches S–S"}, {"frequency_cm-1": 488, "symmetry": "B1", "area_percent_of_strongest": "<1", "kinetic_energy_and_motion": "S 100%; stretches S–S"}, {"frequency_cm-1": 489, "symmetry": "A", "area_percent_of_strongest": 4, "kinetic_energy_and_motion": "S 100%; stretches S–S"}, {"frequency_cm-1": 491, "symmetry": "B2", "area_percent_of_strongest": "<1", "kinetic_energy_and_motion": "S 100%; stretches S–S"}, {"frequency_cm-1": 500, "symmetry": "B1", "area_percent_of_strongest": 2, "kinetic_energy_and_motion": "S 100%; stretches S–S"}, {"frequency_cm-1": 504, "symmetry": "B3", "area_percent_of_strongest": 2, "kinetic_energy_and_motion": "S 100%; stretches S–S"}, {"frequency_cm-1": 505, "symmetry": "B2", "area_percent_of_strongest": 1, "kinetic_energy_and_motion": "S 100%; stretches S–S"}, {"frequency_cm-1": 505, "symmetry": "A", "area_percent_of_strongest": 6, "kinetic_energy_and_motion": "S 100%; stretches S–S"}], "optical_modes_by_where_symmetry_allows_them": {"Raman": "21A", "Raman and infrared": "20B1 + 20B2 + 20B3"}, "mean_electronic_permittivity": 3.94}, "structure": {"cell": {"a": 6.551, "b": 6.833, "c": 17.374}, "sites": [["Rb", "4a", 0.0783, 0.2532, 0.1607], ["Rb", "4a", 0.1108, 0.4192, 0.5152], ["S", "4a", 0.05, 0.7567, 0.1574], ["S", "4a", 0.0585, 0.6121, 0.8042], ["S", "4a", 0.0711, 0.3705, 0.8771], ["S", "4a", 0.088, 0.9212, 0.5233], ["S", "4a", 0.25, 0.8285, 0.8486]], "relaxed_in": "r²SCAN+rVV10", "starting_structure": "a measured one from the Crystallography Open Database"}, "ground_state": {"method": "r²SCAN+rVV10", "program": "dft", "energy_above_hull_meV_per_atom": 0, "magnetic_order": "none"}, "notes_on_the_results": {"notes": ["Its lines under 50 cm⁻¹ aren't counted among the strongest, in the shares or in the efficiencies. They lie close to the laser's own line, and their areas go nearly as the inverse square of an unsure frequency. As calculated, and in percent of the strongest line above 50 cm⁻¹, those areas are 8 at 23, 12 at 24, 3 at 34, 1 at 41, under 1 at 41, 2 at 48, 3 at 48 and 13 at 50 cm⁻¹.", "In the vibration at 414 cm⁻¹, with the largest move of an atom taken as 0.1 Å, the first-order changes of length include 0.00 to +0.14 Å for S–S (2.05 to 2.09 Å long, and changing most at 2.08) and −0.07 to +0.03 Å for Rb–S (3.27 to 3.80 Å long, and changing most at 3.80).", "For the three strongest lines above 50 cm⁻¹, the sites with at least 15% of the kinetic energy are: S2 (41%), S3 (29%) and S5 (28%) in the A line at 414 cm⁻¹; S1 (27%), S5 (26%), S2 (17%) and Rb1 (17%) in the B2 line at 69 cm⁻¹; S3 (35%), Rb1 (20%) and S1 (19%) in the A line at 123 cm⁻¹. An element's sites are numbered in the structure's order.", "With a least direct gap of only 2.01 eV in r²SCAN+rVV10, the Raman strengths are rough, and in our test a gap of 1.2 eV gave ZnO the wrong strongest line. They grow fast as a gap narrows, so any error in the gap shows in them, and a laser of 2.33 eV that is near the real gap, or above it, gives other strengths, by resonance.", "The remaining notes are on the crystal's structure and ground state.", "Learned potentials relaxed some other structures of this formula and put them higher, and DFT didn't calculate them, so one may still be lower."]}, "run_times": {"this_property": ["r²SCAN+rVV10 finite-difference Γ-point phonons with their ground state (28 atoms, 18 k-points): 3.1 min on 16 vCPUs (AMD EPYC).", "r²SCAN DFPT permittivity and Born charges with their ground state (28 atoms, 18 k-points, further k-points of its own for the field's response): 46 s on 16 vCPUs (AMD EPYC).", "r²SCAN DFPT Raman tensors and χ⁽²⁾ with their ground state (28 atoms, 32 k-points, further k-points of its own for the field's response): 2.3 min on 16 vCPUs (AMD EPYC).", "Together these used 98 vCPU-minutes."]}}